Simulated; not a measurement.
{"formula": "La2RuIn", "space_group": "Amm2", "property": "Mössbauer parameters", "of": {"nucleus": "99Ru"}, "method": {"name": "r²SCAN", "program": "dft", "known_error": "In our tests its isomer shifts missed 11 measured ones by 0.06 mm/s on average, of a range of 1.9."}, "notes": ["The parameters are for atoms at rest. Velocities are for the γ ray of 89.4 keV. The coupling is eQVzz, for the excited level's tabulated quadrupole moment Q of +231 mb (Stone, IAEA, INDC(NDS)-0833, 2021).", "The isomer shift is against Ru metal, from the density at the nucleus by a straight line that is fitted to the measured shifts of 11 sites. Four of those are complex ions, which we calculated in salts of our own choice. We haven't compared this nucleus's calculated couplings with measured ones.", "Spin–orbit coupling is left out, which can move the gradients at and beside In. In our tests it moved some heavy elements' by next to nothing, and Bi's in Bi₂Se₃ by over half."], "structure": {"cell": {"a": 3.933, "b": 4.963, "c": 11.426}, "sites": [["La", "2a", 0, 0, 0], ["La", "2b", 0.5, 0, 0.3119], ["Ru", "2a", 0, 0, 0.7948], ["In", "2b", 0.5, 0, 0.6135]], "relaxed_in": "r²SCAN", "starting_structure": "a calculated one from the Alexandria database"}, "values": {"sites": {"Ru": {"isomer_shift_mm_per_s": -0.42, "quadrupole_coupling_mm_per_s": -0.65, "Vzz_1e21_V_per_m2": -8.39, "asymmetry": 0.78, "Vzz_axis": "along a"}}}, "ground_state": {"method": "r²SCAN", "program": "dft", "energy_above_hull_meV_per_atom": 69, "magnetic_order": "none"}, "notes_on_the_results": {"notes": ["By Löwdin's projections, Ru's d orbitals hold 7.55 electrons, and dxy + dx²−y² − (dxz + dyz)/2 − dz² is −0.11, with z along the axis of Vzz. These counts move charge from anions to cations, so they compare only between sites with like neighbours, and to about 0.03 electron. A positive imbalance makes Vzz more positive, but uneven p orbitals, which aren't counted, often outweigh it.", "The remaining notes are on the crystal's structure and ground state.", "Another structure of this formula, one built by analogy with a form of Ce₂RuAl, in space group P6_3cm, lies 44 meV per atom below the crystal."]}, "run_times": {"this_property": ["r²SCAN single point with electric field gradients, 2 runs (4 atoms): 22 s (3,672 k-points) and 62 s (9,000 k-points) on 16 vCPUs (Intel Xeon).", "r²SCAN single point (4 atoms, 1,920 k-points): 87 s on 4 vCPUs (Intel Xeon).", "Together these used 28 vCPU-minutes."]}}